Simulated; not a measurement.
{"material": "amorphous Ni₆₃Al₂₉Ta₈", "nominal_atomic_percent": {"Al": 29.0, "Ni": 63.0, "Ta": 8.0}, "how_its_cells_were_made": "The learned potential PET-MAD-S 1.6 cooled 6 melts of about 100 atoms (starting temperature 1700 to 2600 K) at 21 to 62 K/ps, with its pressure corrected to DFT's, to 45% of their starting temperature, and then to 300 K in a few ps. VASP, in r²SCAN at one k-point, without spin, then relaxed each glass's atoms and volume at 0 K. So fast a quench leaves more disorder than a real glass has, and the composition may really crystallise or unmix.", "cell": "Number 4 of 6. One cell's values scatter about the glass's.", "atoms_in_the_cell": {"Al": 30, "Ni": 65, "Ta": 8}, "structure": {"method": "A learned potential's quench, relaxed in r²SCAN by VASP.", "cubic_cell_side_angstrom": 10.743, "positions_angstrom": {"Al": [[5.22, 9.59, 10.65], [1.88, 3.45, 5.52], [0.21, 1.43, 7.82], [7.35, 4.61, 2.01], [6.36, 0.48, 7.85], [9.84, 5.4, 5.94], [10.51, 5.63, 10.31], [3.98, 1.88, 1.33], [8.11, 9.49, 6.95], [8.8, 3.57, 4.09], [4.19, 3.36, 3.72], [0.57, 4.23, 7.8], [9.66, 9.75, 0.26], [5.41, 4.29, 8.09], [5.51, 8.38, 6.72], [7.83, 7.25, 2.41], [7.01, 9.74, 3.1], [3.85, 6.93, 5.14], [2.26, 4.36, 10.51], [8.13, 5.1, 8.49], [3.86, 5.79, 1.57], [3.73, 10.28, 8.38], [0.51, 2.57, 3.22], [5.96, 7.05, 0.0], [1.21, 6.0, 2.26], [4.89, 0.62, 3.76], [2.6, 1.84, 9.35], [9.48, 1.58, 10.39], [10.11, 7.24, 3.7], [6.27, 5.74, 5.93]], "Ni": [[10.27, 6.4, 7.99], [8.18, 6.22, 0.21], [7.87, 3.88, 6.34], [2.77, 5.28, 3.94], [0.32, 4.83, 4.07], [0.3, 3.87, 1.18], [5.37, 6.01, 3.48], [4.2, 4.23, 5.91], [3.76, 8.0, 0.61], [1.52, 7.49, 4.6], [1.71, 5.78, 6.26], [9.31, 9.24, 2.5], [6.9, 1.89, 3.17], [6.99, 2.64, 8.69], [2.38, 1.0, 7.05], [3.18, 7.65, 2.91], [4.16, 6.19, 7.31], [8.23, 0.46, 1.56], [5.82, 0.31, 1.5], [6.76, 7.79, 4.66], [7.52, 0.16, 9.97], [5.1, 1.08, 9.85], [10.15, 10.61, 6.21], [1.58, 1.88, 0.83], [3.08, 0.0, 0.27], [9.3, 3.06, 8.22], [4.61, 10.64, 6.22], [10.69, 0.55, 1.93], [3.82, 9.83, 2.32], [0.32, 9.69, 4.01], [4.36, 7.97, 8.95], [4.1, 5.74, 9.86], [8.83, 8.93, 4.83], [6.42, 4.06, 4.19], [2.91, 8.36, 6.89], [6.42, 4.7, 10.3], [7.47, 8.86, 0.67], [6.32, 6.61, 8.35], [8.23, 7.07, 6.66], [4.46, 2.04, 7.69], [9.56, 10.28, 8.66], [0.19, 8.3, 9.5], [0.99, 1.14, 5.05], [6.85, 10.61, 5.28], [4.44, 3.34, 10.09], [4.81, 9.03, 4.37], [2.91, 4.13, 8.08], [8.32, 1.4, 6.73], [1.81, 6.86, 0.23], [10.19, 2.87, 5.87], [1.21, 9.88, 7.86], [6.52, 9.04, 8.78], [9.51, 5.34, 2.17], [0.8, 0.13, 10.08], [3.52, 1.78, 5.26], [9.07, 2.66, 1.95], [8.14, 5.82, 4.31], [2.35, 0.93, 2.99], [8.79, 3.9, 10.58], [0.47, 2.96, 9.73], [10.22, 7.49, 1.08], [5.2, 3.89, 1.71], [2.52, 3.7, 2.1], [2.36, 8.94, 9.72], [5.54, 8.07, 2.22]], "Ta": [[2.56, 9.94, 4.89], [1.42, 9.17, 1.63], [9.1, 0.72, 4.05], [8.57, 7.84, 9.21], [0.07, 8.26, 6.45], [6.05, 2.27, 5.77], [2.0, 6.63, 8.56], [6.84, 2.33, 0.47]]}}, "density": {"method": "The volume that VASP's r²SCAN gave after the learned potential's quench.", "known_error": "Against 31 measured amorphous metals it was 3% high on average, and its root-mean-square error in a change was 9%.", "g_per_cm3": 8.13}, "resistivity": {"method": "Calculated by the Kubo–Greenwood formula, in r²SCAN without spin, by our plane-wave PAW DFT code, at 500 eV on a shifted 3×3×3 mesh. The formula's delta function is broadened to a half-width of 0.1 eV at 1/e of its height. The conductivity is averaged over the axes. The structure is VASP's relaxed one, with no thermal motion, so the temperature enters only by the Fermi function. Spin–orbit coupling, localisation beyond the cell, and a real sample's impurities, voids and surfaces are left out.", "known_error": "It narrowly missed our bar on 93 measured amorphous metals with under 40% of Mn, Fe and Co. It was about 10% low on average, and the root-mean-square error of the logarithm was 26% (32% among films), against 53% for one constant. By a split made afterwards, the 71 that are based on transition metals give 21% against 28%, with 83% of clearly different pairs in the right order, where our bar is 85%. All ten that measure over 300 µΩ cm came out at 0.4 to 0.7 of that. Only one of the 93 held nitrogen, and none was a boride or phosphide of an early transition metal.", "cautions": ["Some of these results are doubtful; see the notes after them."], "at_300_k_microohm_cm": 122.0, "at_other_broadenings_microohm_cm": {"0.05 eV": 121.0, "0.2 eV": 130.0, "0.4 eV": 143.0}, "notes_on_the_results": {"cautions": ["In this cell, the program found no broadening at which the conductivity is level at 300 K.", "Among the checked alloys that were calculated at 100 to 200 µΩ cm, one constant did as well as this method (22%), so a small difference from another such alloy may not be real."]}}, "density_of_states": {"method": "Our sums over the same levels, in r²SCAN without spin, by our plane-wave PAW DFT code, each broadened by exp(−x²/s²) with s = 0.15 eV, and counting both spins.", "known_error": "It wasn't checked against measurements. A measured Sommerfeld coefficient is larger than the bare one, by the electrons' coupling to vibrations and spins.", "at_the_fermi_level_per_ev_and_atom": 0.62}, "run_times": ["r²SCAN ground state and Kubo–Greenwood sums in our DFT code (103 atoms): 198 s on 16 vCPUs (AMD EPYC)."]}